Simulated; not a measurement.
{"formula": "Ba4Ir3O10", "space_group": "Cmce", "property": "effective masses", "method": {"name": "HSE06 without spin–orbit coupling or phonons, as the bare bands' conductivity masses, averaged over each edge's carriers at 300 K", "program": "dft"}, "notes": ["Spin–orbit coupling on its heavy atoms can change the masses markedly.", "Coordinates of k are in the reciprocal axes of the conventional cell.", "The remaining notes are on the crystal's structure and ground state.", "Without a U, r²SCAN can turn an insulating oxide or halide with moments into a metal.", "r²SCAN can give a metal moments that are too large, or that the real one lacks, and can choose the wrong order."], "caution": "Some of these results are doubtful; see the notes after them.", "structure": {"cell": {"a": 5.775, "b": 13.263, "c": 13.262}, "sites": [["Ba", "8f", 0, 0.0393, 0.3606], ["Ba", "8f", 0, 0.2425, 0.1196], ["Ir", "4a", 0, 0, 0], ["Ir", "8f", 0, 0.121, 0.8514], ["O", "8e", 0.25, 0.3925, 0.25], ["O", "8f", 0, 0.0392, 0.1484], ["O", "8f", 0, 0.2309, 0.3391], ["O", "16g", 0.2292, 0.1125, 0.9671]], "relaxed_in": "r²SCAN", "starting_structure": "a measured one from the Crystallography Open Database"}, "values": {"electron_mass_mₑ": 3.4, "electron_mass_in_the_lightest_direction_mₑ": 1.3, "electron_mass_in_the_heaviest_direction_mₑ": "over 50", "electron_density_of_states_mass_mₑ": 4.8, "effective_density_of_conduction_states_at_300_K_per_cm3": 2.6e+20, "hole_mass_mₑ": 1.5, "hole_mass_in_the_lightest_direction_mₑ": 0.58, "hole_mass_in_the_heaviest_direction_mₑ": 43, "hole_density_of_states_mass_mₑ": 2.8, "effective_density_of_valence_states_at_300_K_per_cm3": 1.1e+20}, "ground_state": {"method": "r²SCAN", "program": "dft", "energy_above_hull_meV_per_atom": 0, "magnetic_order": "ferromagnetic", "kind_of_order_is_decided_in_this_method": false}, "notes_on_the_results": {"notes": ["Electrons at 300 K, from the DFT code's levels in HSE06, without spin–orbit coupling, which isn't set up here for magnets. The sums are on a k-mesh of 768 points, which is filled where there are carriers. HSE06's levels were found at 794 distinct points, and give a gap of 0.73 eV. Of the electrons, 93% lie in valleys near k = (0.48, 0.01, 0) and 7% in one valley at the zone-boundary point k = (0, 1, 0), 0.05 eV further from the gap.", "Over all their valleys, the conductivity mass is 1.27 mₑ along a, 10.8 along c and 120 along b, with a harmonic mean of 3.38. The density-of-states mass is 4.80 mₑ, and so the complexity factor is 1.7, which is that mass over the conductivity mass's harmonic mean in all three directions, both unrounded, to the power 3/2. Somewhere among the calculated states within 0.1 eV of the edge and the valleys within 0.2 eV, the band meets the next of its spin.", "A mass over 50 mₑ is only rough.", "HSE06 can misplace one valley against another by 0.1 eV. The assured values, the least that are left with any one moved that far, though none beyond 0.2 eV is moved towards the edge, are 3.42 mₑ for the density-of-states mass and 0.9 for the complexity factor. With such a move either way, of the farther valleys too, or with none, the conductivity mass is estimated at 1.19 to 1.81 mₑ in whichever direction is then lightest, and 29.3 to 160 in the heaviest.", "The electrons' edge is of the minority spin. The density-of-states mass is that of one band with both spins which would hold as many carriers. In these bands the largest site moment is 0.54 μB, against r²SCAN's 0.21 μB. The masses are averaged over any magnetic domains, with the moments held in their order, which a real crystal may have lost at 300 K.", "Holes at 300 K, from the DFT code's levels in HSE06, without spin–orbit coupling, which isn't set up here for magnets. The sums are on a k-mesh of 3,360 points, which is filled where there are carriers. HSE06's levels were found at 1,530 distinct points, and give a gap of 0.73 eV. The holes lie in two valleys near k = (0.55, 0.07, 0.01). Another maximum is 0.21 eV further from the gap, in one valley at Γ.", "Over all their valleys, the conductivity mass is 0.58 mₑ along a, 4.35 along c and 42.9 along b, with a harmonic mean of 1.52. The density-of-states mass is 2.75 mₑ, and so the complexity factor is 2.4, which is that mass over the conductivity mass's harmonic mean in all three directions, both unrounded, to the power 3/2. Somewhere among the calculated states within 0.1 eV of the edge, the band meets the next of its spin.", "The holes' edge is of the minority spin. The density-of-states mass is that of one band with both spins which would hold as many carriers. In these bands the largest site moment is 0.54 μB, against r²SCAN's 0.21 μB. The masses are averaged over any magnetic domains, with the moments held in their order, which a real crystal may have lost at 300 K.", "HSE06 can hold up moments and open a false gap in a compound of a 4d or 5d metal that is really a metal, as many ruthenates and molybdates are.", "Real carriers in bands so narrow often hop as small polarons, which are left out.", "The remaining notes are on the crystal's structure and ground state.", "The magnetic order is undecided, since the lowest states are too close to rank with confidence.", "Spin–orbit coupling takes the ground state's density of states at the Fermi level from 0.07 to 0.32 per eV per atom.", "Spin–orbit coupling takes the ground state's largest spin moment from 0.21 to 0.11 μB."], "on_the_method": {"known_error": "We have no test on magnets or on bands so narrow or on so narrow a gap, and in our tests on 15 crystals without moments and with gaps over 1 eV, HSE06's electron masses were typically 10% from the measured ones, while holes' are less sure."}}, "run_times": {"this_property": ["HSE06 single point with band energies, 306 runs (34 atoms, 30 k-points, spin-polarised): from 6.9 min (bands at 6 k-points) to 30 min (bands at 8 k-points) on 32 vCPUs, summing to 64 h.", "PBEsol+U single point, 6 runs (34 atoms, 12 k-points, spin-polarised): 28 to 62 s each on 4 vCPUs (AMD EPYC), summing to 4.4 min.", "PBEsol+U search for the lowest filling of the orbitals (34 atoms, 12 k-points, spin-polarised, light settings): 12 min on 4 vCPUs (AMD EPYC).", "Together these used 2042 vCPU-hours."]}}